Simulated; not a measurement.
{"formula": "RbSeO3F", "space_group": "Pnma", "property": "relaxed structure and formation energy", "method": {"name": "r²SCAN", "program": "dft", "known_error": "On oxides and halides in our tests, it missed measured formation enthalpies by 0.07 eV per atom and volumes by 1% on average. Its competing phases and elements may have used any of our builds. Put on one zero, their energies agreed within 0.13 meV per atom in nine of ten, but about one magnetic run in fifty ended in another state."}, "notes": ["The hull is built from a list of measured and predicted phases of these elements, in the same method. Most of those were relaxed by a learned potential and then loosely by DFT, which in a few left the potential's cell as it was.", "A label such as O1 counts that element's sites, in the structure's order.", "The formation energy is relative to bcc Rb, trigonal Se, O₂ molecules and F₂ molecules.", "Our list of phases has no other structure of this formula, so none was compared.", "The gap in r²SCAN is typically 20 to 30% too narrow, by our tests."], "caution": "Some of these results are doubtful; see the notes after them.", "values": {"formation_energy_eV_per_atom": -1.43, "energy_above_hull_meV_per_atom": 0, "cohesive_energy_eV_per_atom": 3.54, "band_gap_eV": 4.34, "gap_is_direct": false, "least_direct_gap_eV": 4.36, "density_g_per_cm3": 3.61, "volume_Å3_per_atom": 17.73, "magnetic_order": "none", "dimensions_of_bonding": 3, "is_polar": false, "nearest_neighbours_Å": {"Se–O": 1.61, "Se–F": 1.78, "Rb–O": 2.93}, "neighbours": {"Rb": "8 O at 2.93 to 3.23 Å and 3 F (1 at 3.14 and 2 at 3.50 Å) [1 more F at 3.80 Å]", "Se": "3 O at 1.61 Å and 1 F at 1.78 Å", "O1": "1 Se at 1.61 Å and 2 Rb at 2.93 and 3.23 Å", "O2": "1 Se at 1.61 Å and 3 Rb (1 at 2.95, 1 at 3.02 and 1 at 3.13 Å)", "F": "1 Se at 1.78 Å and 3 Rb (1 at 3.14 and 2 at 3.50 Å)"}, "shortest_distances_of_other_pairs_Å": {"Rb–Se": 3.7}, "lowest_mixture_of_other_formulas": [{"formula": "Rb2Se2O7", "space_group": "C2/c", "share_of_atoms": 0.733, "formation_energy_eV_per_atom": -1.21, "structure_is_from": "the Materials Project"}, {"formula": "RbSeF5", "space_group": "Pnma", "share_of_atoms": 0.233, "formation_energy_eV_per_atom": -2.253, "structure_is_by_analogy": true}, {"formula": "O2", "space_group": "C2/m", "share_of_atoms": 0.033, "formation_energy_eV_per_atom": -0.028, "structure_is_from": "the Materials Project"}], "energy_above_that_mixture_meV_per_atom": -17}, "structure": {"cell": {"a": 8.395, "b": 6.703, "c": 7.56}, "sites": [["Rb", "4c", 0.1593, 0.25, 0.1738], ["Se", "4c", 0.082, 0.25, 0.692], ["O", "4c", 0.4533, 0.25, 0.9655], ["O", "8d", 0.0986, 0.048, 0.8067], ["F", "4c", 0.2642, 0.25, 0.572]], "relaxed_in": "r²SCAN", "before_relaxation": {"source": "a guess, made by putting other elements into another crystal's structure, and relaxing or resizing it with learned potentials", "space_group": "Pnma", "cell": {"a": 9.1, "b": 6.259, "c": 7.731}, "sites": [["Rb", "4c", 0.1791, 0.25, 0.167], ["Se", "4c", 0.0542, 0.25, 0.7063], ["O", "4c", 0.412, 0.25, 0.9177], ["O", "8d", 0.0837, 0.0325, 0.8135], ["F", "4c", 0.2032, 0.25, 0.5577]]}}, "notes_on_the_results": {"notes": ["DFT reaches this structure both by itself and after a learned potential has taken the relaxation's first steps. No distortion of lower symmetry was looked for, except any that an order of spins or orbitals brings, so the crystal may be unstable against one.", "The crystal's relaxation moved far from the starting structure.", "No moments survive from a start with parallel spins.", "The band gap is indirect, from a point near k = (0, 0, 0.34) to Γ. At their nearest, the two edges' k-points lie 0.29 Å⁻¹ apart. The least direct gap lies at Γ. Here k is in the reciprocal axes of the conventional cell."]}, "run_times": {"relaxation_and_ground_state": ["The learned potential PET-MAD, first guess at the structure, which DFT may not use (24 atoms): 18 s on 4 vCPUs (AMD EPYC).", "r²SCAN single point, 2 runs (24 atoms, 24 k-points, spin-polarised): 31 to 49 s each on 4 vCPUs (Intel Xeon).", "r²SCAN single point (24 atoms, 96 k-points): 16 s on 16 vCPUs (Intel Xeon).", "r²SCAN relaxation, 3 runs (24 atoms): from 6 s (3×3×3 k-mesh, 2 steps) to 27 s (24 k-points, 9 steps) on 16 vCPUs (Intel Xeon), summing to 41 s.", "r²SCAN relaxation (24 atoms, 16 k-points, 8 steps): 43 s on 4 vCPUs (Intel Xeon).", "r²SCAN single point with band energies (24 atoms, 24 k-points, bands at 55 k-points): 18 s on 16 vCPUs (Intel Xeon).", "r²SCAN single point with band energies (24 atoms, 24 k-points, bands at 15 k-points): 20 s on 4 vCPUs (Intel Xeon).", "Together these used 31 vCPU-minutes."]}}